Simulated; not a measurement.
{"material": "amorphous Mg₀.₆La₀.₄O₁.₂ on monolayer MoS₂", "family": "amorphous insulators on monolayer channels", "design": {"channel": "MoS2", "host": "Mg", "guest": "La", "share": 0.4, "nitrogen": 0}, "what": "one periodic stack of amorphous Mg₀.₆La₀.₄O₁.₂ and monolayer MoS₂, with two interfaces", "formula": "La22Mg33Mo12H8O70S24", "method": "A stack is periodic, with one perfect trigonal prismatic sheet of 12 formula units between the two faces of a film of the insulator. The film was melted and quenched alone by the learned potential PET-MAD, with every mass set to 25 u, and four hydrogens on each face, which extra anions balance (two H₂O in an oxide). Restraints kept it within 21 Å, the anions apart, and each hydrogen on an anion near its face. That potential, with D3's dispersion, laid the sheet on the film and set the stack's height. Then r²SCAN+rVV10 relaxed its atoms for up to about eight steps at Γ, and r²SCAN at one other k-point lined up the sheet and the film's middle by the potentials at their atoms. The insulator's edges are medians over 6 cells of the glass alone, which PET-MAD quenched and r²SCAN relaxed. They are from PBE0 with 1/ε∞ of exact exchange, in one snapshot of PET-MAD's zero-point and 300 K vibrations. The sheet is cut from the 2H crystal, as r²SCAN+rVV10 relaxes that. Its edges are the free sheet's in HSE06, each moved as spin–orbit coupling moves r²SCAN's. The code is our DFT code, but for the crystal, the spin–orbit shifts and the glass's ε∞, which are VASP's.", "check_against_measurements": {"summary": "This method failed its check, against 20 barriers for holes by photoemission on MoS₂ and WS₂ of one or more layers. A change of insulator was 1.31 eV off (root mean square), where 0.5 was allowed and predicting no change gives 1.28. The values were 1.0 eV off, and the worst, one each of TiO₂ and ZnO, 2.5 eV. Three changes of channel on silica were 0.95 eV off, against 0.57. Six conduction edges by internal photoemission were from 0.4 eV too low to 1.4 eV too high. These figures are from before hydrogen was tethered to the anions in the melt. The channel's gap, which the barrier for electrons subtracts, is unchecked, as are the density, the permittivity and the bonds.", "properties": {}}, "caveats": ["The barriers rest on the dipoles of the film's faces, which the potential and the assumed amount of hydrogen set, and the standard errors leave that out. The potential feels no long-range field, and nothing keeps a film unpolarised. So a stack's barriers are for the film's middle, between faces whose own can differ by 2 eV. An insulator that is grown on a sheet may meet it quite differently, and its screening of the sheet's gap isn't included.", "A stack has a gap if r²SCAN gives it over 0.3 eV at its one k-point. The others are averaged in, and the mean is unsound if they are the majority.", "By our own rule, a cell is partly crystallised if its cations' strongest Bragg peak is over half a perfect crystal's. Glassy ones have 0.15 to 0.4 of it, and some lie between.", "The hybrid's gaps of these glasses can miss those of real films by about 2 eV either way. Silica's is 9.9 eV against a measured 8.9 (Afanas'ev and Stesmans, 2000).", "The quick quench leaves defects in some films, such as molecules of water, or silicon with under four anions."], "this_stack": {"electron_barrier_ev": 3.265, "hole_barrier_ev": 0.041, "r2scan_gap_at_one_k_point_ev": 0.98}, "mean_of_all_stacks": {"electron_barrier_ev": 3.399, "hole_barrier_ev": -0.094, "percent_with_a_gap": 87.5}, "partly_crystallised": false, "strongest_bragg_peak_of_the_cations": 0.254, "closest_pair_across_without_hydrogen": {"atoms": "S–O", "angstrom": 2.82}, "hydrogens_on_no_anion": 0, "oxygens_with_two_or_more_hydrogens": 0, "quench_ps": 15.3, "structure_from_learned_potential": {"lattice_angstrom": [[11.0, 0.0, 0.0], [-5.5, 9.526, 0.0], [0.0, 0.0, 25.335]], "sites_fractional": [["Mo", 0.1718, 0.6703, 0.0608], ["S", 0.8374, 0.3345, 0.0001], ["S", 0.8369, 0.3357, 0.1232], ["Mo", 0.3384, 0.0032, 0.0606], ["S", 0.0053, 0.6683, 0.9985], ["S", 0.0056, 0.6718, 0.1211], ["Mo", 0.1726, 0.1681, 0.0612], ["S", 0.8385, 0.8363, 0.9982], ["S", 0.8422, 0.8391, 0.1195], ["Mo", 0.3384, 0.5014, 0.0613], ["S", 0.0056, 0.17, 0.0003], ["S", 0.0032, 0.1667, 0.1223], ["Mo", 0.5059, 0.8366, 0.06], ["S", 0.1682, 0.4984, 0.0023], ["S", 0.1718, 0.5035, 0.123], ["Mo", 0.5048, 0.3355, 0.0613], ["S", 0.1733, 0.0042, 0.9986], ["S", 0.1711, 0.0005, 0.1219], ["Mo", 0.6722, 0.669, 0.0599], ["S", 0.3384, 0.3353, 0.9998], ["S", 0.3384, 0.3359, 0.1229], ["Mo", 0.8365, 0.0021, 0.0599], ["S", 0.504, 0.6681, 0.9986], ["S", 0.5052, 0.6706, 0.1213], ["Mo", 0.6702, 0.1681, 0.0613], ["S", 0.3397, 0.8367, 0.9992], ["S", 0.3407, 0.8374, 0.121], ["Mo", 0.8384, 0.5025, 0.0606], ["S", 0.505, 0.1707, 0.0002], ["S", 0.5037, 0.169, 0.1228], ["Mo", 0.007, 0.8369, 0.0591], ["S", 0.6709, 0.5006, 0.9991], ["S", 0.6723, 0.5026, 0.1219], ["Mo", 0.0025, 0.3343, 0.0623], ["S", 0.671, 0.0035, 0.9988], ["S", 0.6706, 0.0003, 0.122], ["O", 0.6869, 0.2012, 0.7801], ["La", 0.8549, 0.7583, 0.382], ["La", 0.8585, 0.0808, 0.6228], ["Mg", 0.0362, 0.6882, 0.2791], ["O", 0.1295, 0.1809, 0.3644], ["Mg", 0.8767, 0.9886, 0.5038], ["O", 0.5514, 0.1569, 0.8882], ["O", 0.3875, 0.0204, 0.44], ["Mg", 0.5047, 0.4319, 0.5784], ["Mg", 0.1512, 0.0366, 0.3209], ["Mg", 0.551, 0.733, 0.381], ["O", 0.2073, 0.1592, 0.8161], ["Mg", 0.7176, 0.5417, 0.2585], ["Mg", 0.2147, 0.3925, 0.6192], ["O", 0.4727, 0.0919, 0.673], ["Mg", 0.0248, 0.888, 0.5542], ["O", 0.265, 0.8009, 0.706], ["O", 0.732, 0.813, 0.642], ["Mg", 0.243, 0.6891, 0.8372], ["O", 0.1744, 0.8897, 0.5988], ["O", 0.2247, 0.4461, 0.4378], ["O", 0.0857, 0.0123, 0.7123], ["Mg", 0.3327, 0.8689, 0.2953], ["O", 0.9014, 0.4362, 0.5513], ["Mg", 0.0983, 0.0591, 0.4356], ["Mg", 0.9288, 0.1366, 0.3796], ["La", 0.7638, 0.3664, 0.3852], ["O", 0.4059, 0.5288, 0.3518], ["O", 0.7733, 0.5462, 0.3331], ["La", 0.5991, 0.0057, 0.4543], ["O", 0.2678, 0.5817, 0.8924], ["Mg", 0.601, 0.7926, 0.5849], ["La", 0.5087, 0.6598, 0.8471], ["O", 0.3843, 0.0317, 0.7966], ["O", 0.3436, 0.0562, 0.3077], ["Mg", 0.15, 0.1968, 0.7461], ["La", 0.825, 0.8693, 0.7323], ["O", 0.0308, 0.2968, 0.6512], ["O", 0.7387, 0.246, 0.4697], ["O", 0.6052, 0.435, 0.7619], ["O", 0.4906, 0.3163, 0.3912], ["Mg", 0.6623, 0.9938, 0.3263], ["O", 0.2191, 0.8437, 0.8771], ["O", 0.6141, 0.4777, 0.6437], ["O", 0.2031, 0.7182, 0.514], ["O", 0.6206, 0.1242, 0.3641], ["La", 0.3563, 0.6059, 0.4997], ["O", 0.5863, 0.3717, 0.5232], ["O", 0.1657, 0.7132, 0.3381], ["La", 0.2735, 0.112, 0.6479], ["O", 0.3262, 0.5633, 0.6608], ["O", 0.6693, 0.7221, 0.3197], ["La", 0.4834, 0.5291, 0.7108], ["O", 0.7029, 0.7005, 0.2215], ["La", 0.4733, 0.2704, 0.8316], ["O", 0.9015, 0.796, 0.8066], ["O", 0.6394, 0.6362, 0.4244], ["La", 0.6489, 0.3126, 0.6951], ["O", 0.712, 0.9612, 0.5398], ["O", 0.0923, 0.602, 0.6331], ["O", 0.911, 0.2459, 0.8785], ["O", 0.3122, 0.2934, 0.5913], ["O", 0.3162, 0.2981, 0.7044], ["Mg", 0.0846, 0.7616, 0.6659], ["O", 0.0453, 0.2856, 0.771], ["Mg", 0.5684, 0.4967, 0.3526], ["O", 0.2665, 0.2004, 0.4718], ["Mg", 0.7001, 0.2853, 0.5431], ["Mg", 0.3848, 0.2251, 0.2658], ["Mg", 0.7823, 0.664, 0.6344], ["O", 0.0845, 0.6438, 0.7921], ["Mg", 0.3072, 0.3262, 0.4069], ["O", 0.021, 0.061, 0.5658], ["La", 0.1843, 0.5079, 0.3541], ["La", 0.0529, 0.2352, 0.2481], ["La", 0.1477, 0.9206, 0.7915], ["O", 0.9848, 0.8531, 0.2802], ["O", 0.203, 0.7901, 0.2361], ["O", 0.4498, 0.8335, 0.8328], ["La", 0.8526, 0.5748, 0.7851], ["O", 0.2991, 0.5459, 0.7935], ["Mg", 0.7358, 0.241, 0.8567], ["Mg", 0.4226, 0.9724, 0.8688], ["O", 0.1871, 0.15, 0.2525], ["Mg", 0.9336, 0.3992, 0.6272], ["O", 0.8984, 0.701, 0.698], ["Mg", 0.8022, 0.8608, 0.2707], ["O", 0.7515, 0.4326, 0.863], ["O", 0.4191, 0.764, 0.4289], ["O", 0.4488, 0.8427, 0.5954], ["O", 0.4161, 0.4297, 0.8652], ["O", 0.8859, 0.5355, 0.2389], ["O", 0.7332, 0.9486, 0.3938], ["Mg", 0.3005, 0.7188, 0.6421], ["Mg", 0.4367, 0.193, 0.4872], ["La", 0.1689, 0.3383, 0.8535], ["O", 0.977, 0.1462, 0.4588], ["O", 0.098, 0.9218, 0.3859], ["La", 0.1359, 0.5156, 0.7276], ["Mg", 0.4442, 0.1252, 0.3732], ["La", 0.9906, 0.3593, 0.4803], ["O", 0.8961, 0.6945, 0.5724], ["O", 0.4766, 0.0873, 0.5444], ["O", 0.166, 0.4049, 0.5444], ["Mg", 0.1774, 0.2315, 0.5314], ["O", 0.9533, 0.8728, 0.4796], ["Mg", 0.5474, 0.0505, 0.6092], ["La", 0.4561, 0.6103, 0.2625], ["La", 0.7472, 0.5979, 0.4976], ["O", 0.2046, 0.4563, 0.2671], ["La", 0.1893, 0.7968, 0.426], ["O", 0.8858, 0.4046, 0.709], ["O", 0.9114, 0.5934, 0.4342], ["O", 0.7349, 0.2164, 0.6139], ["O", 0.8482, 0.0527, 0.2901], ["O", 0.7614, 0.042, 0.7107], ["Mg", 0.3224, 0.893, 0.5527], ["O", 0.5967, 0.7364, 0.7634], ["Mg", 0.0382, 0.6323, 0.5625], ["La", 0.5042, 0.9473, 0.7476], ["O", 0.4855, 0.8257, 0.3023], ["O", 0.5471, 0.6157, 0.5485], ["Mg", 0.8569, 0.2246, 0.7449], ["O", 0.5171, 0.4223, 0.2707], ["O", 0.954, 0.3307, 0.3759], ["H", 0.2177, 0.8034, 0.1992], ["H", 0.0345, 0.8901, 0.2471], ["H", 0.9102, 0.5262, 0.2034], ["H", 0.7155, 0.7061, 0.1839], ["H", 0.1629, 0.8173, 0.9081], ["H", 0.2603, 0.6006, 0.9287], ["H", 0.9, 0.2181, 0.915], ["H", 0.7569, 0.4572, 0.8996]]}, "structure_after_r2scan": {"lattice_angstrom": [[11.0, 0.0, 0.0], [-5.5, 9.526, 0.0], [0.0, 0.0, 25.335]], "sites_fractional": [["Mo", 0.1532, 0.6991, 0.0596], ["S", 0.8195, 0.363, 0.9975], ["S", 0.8158, 0.3636, 0.1206], ["Mo", 0.3208, 0.0333, 0.0589], ["S", 0.9881, 0.6985, 0.9965], ["S", 0.9857, 0.6999, 0.1197], ["Mo", 0.1536, 0.1979, 0.0602], ["S", 0.8199, 0.8657, 0.9962], ["S", 0.8227, 0.8677, 0.1184], ["Mo", 0.3189, 0.5307, 0.06], ["S", 0.9885, 0.2004, 0.9986], ["S", 0.9854, 0.1962, 0.122], ["Mo", 0.4877, 0.8651, 0.0589], ["S", 0.148, 0.5285, 0.0006], ["S", 0.1526, 0.5323, 0.1224], ["Mo", 0.4849, 0.3631, 0.0589], ["S", 0.1548, 0.0343, 0.9968], ["S", 0.1534, 0.0301, 0.1208], ["Mo", 0.6537, 0.698, 0.0582], ["S", 0.3175, 0.364, 0.9977], ["S", 0.3203, 0.3646, 0.1218], ["Mo", 0.8194, 0.0325, 0.0585], ["S", 0.4853, 0.6967, 0.9974], ["S", 0.4879, 0.6983, 0.1208], ["Mo", 0.6505, 0.1974, 0.0586], ["S", 0.3216, 0.8659, 0.9977], ["S", 0.3222, 0.867, 0.1202], ["Mo", 0.8201, 0.5313, 0.0582], ["S", 0.4859, 0.1984, 0.9963], ["S", 0.4854, 0.198, 0.1213], ["Mo", 0.9881, 0.8662, 0.0576], ["S", 0.6521, 0.5299, 0.9966], ["S", 0.6531, 0.5295, 0.1192], ["Mo", 0.9843, 0.3633, 0.0609], ["S", 0.6525, 0.0321, 0.9967], ["S", 0.6531, 0.0318, 0.1205], ["O", 0.6844, 0.1897, 0.7834], ["La", 0.8684, 0.7598, 0.3842], ["La", 0.8657, 0.073, 0.6242], ["Mg", 0.0188, 0.6707, 0.2863], ["O", 0.1316, 0.1785, 0.3602], ["Mg", 0.8822, 0.9831, 0.5033], ["O", 0.5494, 0.1407, 0.8946], ["O", 0.3971, 0.0188, 0.4396], ["Mg", 0.5085, 0.4253, 0.5787], ["Mg", 0.1624, 0.0308, 0.3197], ["Mg", 0.5646, 0.721, 0.3876], ["O", 0.2055, 0.1443, 0.8181], ["Mg", 0.7323, 0.5431, 0.2552], ["Mg", 0.2135, 0.3888, 0.6175], ["O", 0.4766, 0.0796, 0.6718], ["Mg", 0.0288, 0.8811, 0.5546], ["O", 0.2671, 0.7945, 0.708], ["O", 0.7389, 0.805, 0.6421], ["Mg", 0.2454, 0.6751, 0.8382], ["O", 0.1794, 0.8814, 0.5991], ["O", 0.2327, 0.4423, 0.4383], ["O", 0.0863, 0.0032, 0.7111], ["Mg", 0.3263, 0.8618, 0.2913], ["O", 0.9034, 0.4316, 0.5508], ["Mg", 0.1074, 0.0647, 0.4344], ["Mg", 0.9229, 0.1283, 0.3808], ["La", 0.7788, 0.3631, 0.3803], ["O", 0.4179, 0.5231, 0.3534], ["O", 0.8133, 0.5605, 0.3271], ["La", 0.6062, 0.0023, 0.4559], ["O", 0.2702, 0.5671, 0.8939], ["Mg", 0.6092, 0.7843, 0.5847], ["La", 0.5097, 0.6449, 0.8441], ["O", 0.3857, 0.02, 0.7992], ["O", 0.3538, 0.052, 0.3069], ["Mg", 0.1561, 0.1855, 0.7468], ["La", 0.8274, 0.8595, 0.7326], ["O", 0.0349, 0.2907, 0.6525], ["O", 0.7469, 0.2449, 0.4675], ["O", 0.6103, 0.4335, 0.765], ["O", 0.5001, 0.311, 0.3824], ["Mg", 0.6581, 0.9766, 0.327], ["O", 0.2187, 0.8279, 0.8789], ["O", 0.6189, 0.4695, 0.6442], ["O", 0.2074, 0.7107, 0.5145], ["O", 0.6339, 0.1184, 0.3645], ["La", 0.3607, 0.601, 0.502], ["O", 0.5881, 0.3588, 0.525], ["O", 0.1704, 0.7177, 0.3395], ["La", 0.2777, 0.1036, 0.6483], ["O", 0.3252, 0.5508, 0.6626], ["O", 0.6764, 0.7172, 0.3209], ["La", 0.4862, 0.518, 0.7098], ["O", 0.7222, 0.7065, 0.2211], ["La", 0.4704, 0.2583, 0.8286], ["O", 0.9047, 0.7865, 0.8079], ["O", 0.6541, 0.6177, 0.4236], ["La", 0.646, 0.3011, 0.6961], ["O", 0.7173, 0.9556, 0.5402], ["O", 0.0956, 0.5928, 0.6344], ["O", 0.9025, 0.2182, 0.8814], ["O", 0.3146, 0.2892, 0.5935], ["O", 0.3384, 0.2778, 0.7132], ["Mg", 0.0881, 0.7538, 0.6666], ["O", 0.0466, 0.272, 0.7712], ["Mg", 0.5854, 0.4983, 0.3502], ["O", 0.2776, 0.2031, 0.4704], ["Mg", 0.7038, 0.2727, 0.5432], ["Mg", 0.3999, 0.2302, 0.2715], ["Mg", 0.7883, 0.6556, 0.6354], ["O", 0.0863, 0.6302, 0.7937], ["Mg", 0.323, 0.3314, 0.4042], ["O", 0.0277, 0.0558, 0.5653], ["La", 0.2085, 0.5297, 0.3583], ["La", 0.0687, 0.2403, 0.2711], ["La", 0.1489, 0.9041, 0.7895], ["O", 0.9951, 0.8551, 0.2818], ["O", 0.1794, 0.7894, 0.2358], ["O", 0.4523, 0.8216, 0.8355], ["La", 0.8542, 0.5634, 0.7866], ["O", 0.2997, 0.5302, 0.7947], ["Mg", 0.7327, 0.2268, 0.8599], ["Mg", 0.4207, 0.9597, 0.8697], ["O", 0.2058, 0.1584, 0.2535], ["Mg", 0.9328, 0.3899, 0.628], ["O", 0.9037, 0.6933, 0.6996], ["Mg", 0.8147, 0.8593, 0.2734], ["O", 0.7548, 0.419, 0.8655], ["O", 0.4221, 0.7529, 0.4283], ["O", 0.4522, 0.8294, 0.5963], ["O", 0.4139, 0.4124, 0.8676], ["O", 0.8934, 0.5299, 0.2326], ["O", 0.7338, 0.9317, 0.3966], ["Mg", 0.3052, 0.7107, 0.6446], ["Mg", 0.4406, 0.1834, 0.4885], ["La", 0.1686, 0.3239, 0.8529], ["O", 0.9795, 0.143, 0.4579], ["O", 0.1087, 0.9264, 0.3866], ["La", 0.1336, 0.5018, 0.7278], ["Mg", 0.4569, 0.1187, 0.3721], ["La", 0.9982, 0.364, 0.4792], ["O", 0.9018, 0.6877, 0.5732], ["O", 0.4876, 0.0749, 0.543], ["O", 0.1672, 0.3993, 0.5438], ["Mg", 0.1837, 0.2281, 0.5312], ["O", 0.9621, 0.8673, 0.4792], ["Mg", 0.5557, 0.039, 0.6093], ["La", 0.4678, 0.6122, 0.2634], ["La", 0.7595, 0.5786, 0.4983], ["O", 0.2229, 0.4773, 0.2699], ["La", 0.1962, 0.7988, 0.4279], ["O", 0.8831, 0.3923, 0.7107], ["O", 0.9266, 0.5795, 0.4346], ["O", 0.7411, 0.2077, 0.6142], ["O", 0.8485, 0.043, 0.2953], ["O", 0.761, 0.032, 0.7116], ["Mg", 0.3285, 0.8837, 0.5542], ["O", 0.594, 0.7295, 0.7612], ["Mg", 0.0447, 0.6263, 0.5642], ["La", 0.5083, 0.9365, 0.7485], ["O", 0.4825, 0.8218, 0.2953], ["O", 0.5514, 0.6075, 0.548], ["Mg", 0.8548, 0.2127, 0.7471], ["O", 0.5363, 0.426, 0.2694], ["O", 0.9695, 0.3295, 0.3664], ["H", 0.1867, 0.7417, 0.2055], ["H", 0.0474, 0.8762, 0.2487], ["H", 0.9295, 0.5357, 0.1978], ["H", 0.7467, 0.7232, 0.1844], ["H", 0.147, 0.7978, 0.9053], ["H", 0.2657, 0.5973, 0.9289], ["H", 0.8732, 0.1307, 0.8995], ["H", 0.7578, 0.4437, 0.9021]]}, "definitions": "The barrier for holes is the channel's valence edge less the insulator's, and that for electrons is the insulator's conduction edge less the channel's. By our own rule, the glass's valence edge passes over one filled level for every 20 anions, which in oxides usually puts it 0.2 to 0.7 eV under the highest, and with nitrogen can put it further. Its conduction edge passes over up to as many empty levels that are spread over fewer than ten atoms.", "run_times": ["r²SCAN and HSE06 on the channel in our DFT code, 2 runs (3 to 12 atoms): 8 to 30 s each on 16 vCPUs (AMD EPYC, Intel Xeon).", "melt, quench and vibrations of the glass with PET-MAD, 6 runs (110 atoms): 2,169 to 2,348 s each on 4 vCPUs (AMD EPYC).", "r²SCAN relaxation of the glass in our DFT code, 6 runs (110 atoms): 108 to 551 s each on 16 vCPUs (AMD EPYC).", "levels of the glass in our DFT code, once with HSE06 and twice with dielectric-dependent PBE0, 6 runs (110 atoms): 311 to 497 s each on 16 vCPUs (AMD EPYC).", "melt and quench of the film with PET-MAD, 16 runs (133 atoms): 768 to 2,721 s each on 4 vCPUs (AMD EPYC, Intel Xeon).", "relaxation of the sheet on the film with PET-MAD and D3, 16 runs (169 atoms): 259 to 857 s each on 4 vCPUs (AMD EPYC, Intel Xeon).", "r²SCAN+rVV10 relaxation of the stack in our DFT code, 16 runs (169 atoms): 80 to 221 s each on 16 vCPUs (AMD EPYC, Intel Xeon)."]}